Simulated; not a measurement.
{"formula": "Ni3Pt4Sn", "space_group": "I4/mmm", "property": "surface energy and work function", "of": {"face": "(1 0 1)", "termination": "half a plane of Ni, with Pt at 0.50 Å beneath it as cut"}, "method": {"name": "r²SCAN on a slab", "program": "dft", "known_error": "In our r²SCAN tests on four faces of Fe and Ni, work functions were 0.25 to 1.0 eV too low, and Fe's mean surface energy matched measurement; other magnets' are untested."}, "notes": ["The slab was started in the crystal's magnetic order, and no other was tried at the face.", "The surface stress is rough: in our test on one face of a metal, it went from 0.8 to 1.9 N/m with the mesh and the thickness.", "The moments are sizes, for each element's outermost atoms, however deep those lie. Each is within a sphere whose radius is about 0.4 of its atom's shortest bond, so a change in that bond at the face changes the value by that alone.", "The cut leaves half of one plane on each side, and a face that ends in a whole plane can have very different values.", "The slab is bare and stoichiometric. A learned potential (PET-OMat) chose its cut and starting positions, from which r²SCAN relaxed it. A reconstruction may have been missed, and no other thickness was tried.", "The values leave out spin–orbit coupling.", "The remaining notes are on the crystal's structure and ground state.", "r²SCAN can give a metal moments that are too large, or that the real one lacks, and can choose the wrong order."], "structure": {"cell": {"a": 3.931, "c": 14.657}, "sites": [["Ni", "2a", 0, 0, 0], ["Ni", "4e", 0, 0, 0.2483], ["Pt", "8g", 0, 0.5, 0.1325], ["Sn", "2b", 0, 0, 0.5]], "relaxed_in": "r²SCAN", "starting_structure": "a calculated one from the Alexandria database", "slab": {"atoms": 48, "thickness_A": 11.4, "surface_cell": {"a": 7.86, "b": 7.84, "gamma": 104.5}}}, "values": {"surface_energy_J_per_m2": 1.88, "work_function_eV": 4.86, "tensile_surface_stress_averaged_over_directions_N_per_m": 1.6, "outer_atoms_move_out_from_slab_middle_A": {"Ni": -0.32}, "moment_within_spheres_of_topmost_atoms_μB": {"Ni": 0.82}, "their_moment_within_spheres_in_the_crystal_μB": {"Ni": 0.63}}, "ground_state": {"method": "r²SCAN", "program": "dft", "energy_above_hull_meV_per_atom": 27, "magnetic_order": "ferromagnetic"}, "notes_on_the_results": {"notes": ["The cut breaks 26.8 Ni–Pt (2.60 to 2.76 Å), 13.4 Pt–Pt (2.78 Å), 6.7 Ni–Ni (2.78 Å), 6.7 Ni–Sn (2.78 Å) and 6.7 Pt–Sn (2.76 Å) bonds per nm², for the two new faces together.", "Another cut of this face gives 1.99 J/m², as the mean of its two sides.", "Another cut of this face gives 1.94 J/m²."]}, "run_times": {"this_property": ["The learned potential PET-OMat, first guess at the structure, which DFT may not use (8 atoms): 9 s on 4 vCPUs (AMD EPYC).", "The learned potential PET-OMat, screening and relaxations of candidate slabs, 3 runs (at most 96 atoms): from 26 s (1 face) to 3.8 min (14 faces) on 16 vCPUs, summing to 5.0 min.", "r²SCAN relaxation in a fixed cell, 5 runs (spin-polarised, cell with vacuum): from 86 s (32 atoms, 49 k-points, 4 steps) to 13 min (24 atoms, 50 k-points, 6 steps) on 16 vCPUs (Intel Xeon), summing to 33 min.", "r²SCAN single point, 9 runs (spin-polarised): from 3.8 min (32 atoms, 100 k-points, cell with vacuum) to 13 min (48 atoms, 49 k-points, cell with vacuum) on 16 vCPUs (Intel Xeon), summing to 62 min.", "Together these used 27 vCPU-hours.", "These runs were for 5 cuts of its faces together."]}}